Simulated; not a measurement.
{"formula": "LaRhSi", "space_group": "P2_13", "property": "orbital make-up of the electronic states", "method": {"name": "r²SCAN, with Löwdin's projections of the states", "program": "our DFT code", "known_error": "In our tests on 61 crystals, our DFT code and VASP agreed within 0.05 eV on a centre and 1 point on a share nine times in ten, but another choice of orbitals often changes a share by 10 to 60% of itself, and typically moves a centre by 0.1 eV, or by 0.3 for an early metal's d and 0.7 for a metal's p."}, "notes": ["Our DFT code projects the states on free atoms' orbitals, made orthogonal by Löwdin's method, and our own script averages over energy, so counts and shares are approximate.", "A shell's centre is the mean energy of the middle 80% of its filled states, over all its element's atoms, and its marks are the means around their 10% and 90% points. Its count includes its share of the bonds, so a formally empty shell has one too.", "Energies are from the Fermi level, and states are counted down to −12 eV, or −17 for La 5d and Si 3p. A shell may have gaps between its marks, so its centre is a mean and needn't be a level. Weight in a distant band can pull a mark far out, and the centre too.", "Densities of states are of both spins, and are converged to about 5%, except beside narrow peaks and in dips. Those at the Fermi level are averaged over about 0.1 eV, so beside a steep edge they take in its tail.", "The rest of the states lies in shells that aren't named, such as most elements' outer s, or in no orbital, as between the atoms. Most metals' empty p shells aren't projected on, so their neighbours' counts and shares take in part of that weight.", "The d shell of La is wide enough to take in part of the neighbours' states, so its weight in the filled states and at the Fermi level can be too high.", "The f shell of La is empty in the free atom, so its count is mixed in from other states, and its weight in the filled states and at the Fermi level depends much on the projection."], "structure": {"cell": {"a": 6.392}, "sites": [["La", "4a", 0.1113, 0.1113, 0.1113], ["Rh", "4a", 0.8281, 0.8281, 0.8281], ["Si", "4a", 0.4099, 0.4099, 0.4099]], "relaxed_in": "r²SCAN", "starting_structure": "a calculated one from the Materials Project"}, "values": {"filled_shells": {"La 5d": {"electrons_per_atom": 2.0, "centre_eV": -2.24, "lower_mark_eV": -6.1, "upper_mark_eV": -0.4}, "La 4f": {"electrons_per_atom": 0.2, "centre_eV": -1.62, "lower_mark_eV": -4.2, "upper_mark_eV": -0.3}, "Rh 4d": {"electrons_per_atom": 8.4, "centre_eV": -2.79, "lower_mark_eV": -4.3, "upper_mark_eV": -1.3}, "Si 3p": {"electrons_per_atom": 2.8, "centre_eV": -2.82, "lower_mark_eV": -4.3, "upper_mark_eV": -0.5}}, "states_at_the_fermi_level_per_eV_per_atom": 0.31, "mean_states_per_eV_per_atom_in_ranges_from_the_fermi_level": {"−1.5 to 0 eV": 0.65, "−0.3 to 0 eV": 0.42, "0 to 0.3 eV": 0.22, "0 to 1.5 eV": 0.64}, "shares_at_the_fermi_level_percent": {"La 5d": 38, "Si 3p": 24, "Rh 4d": 24, "La 4f": 5, "the rest": 10}, "states_at_the_fermi_level_per_eV_per_atom_of_its_element": {"La 5d": 0.35, "La 4f": 0.044, "Rh 4d": 0.22, "Si 3p": 0.22}}, "ground_state": {"method": "r²SCAN", "program": "our DFT code", "energy_above_hull_meV_per_atom": 0, "magnetic_order": "none"}, "notes_on_the_results": {"notes": ["Within 1.5 eV of the Fermi level the density of states, per eV and atom and averaged over about 0.1 eV, is highest (1.17) at +0.90 eV. Within 1.5 eV of the Fermi level it is lowest (0.20) at +0.25 eV."]}, "run_times": {"this_property": ["Our DFT code, r²SCAN single point with density of states (12 atoms, 6×6×6 k-mesh, 11×11×11 k-mesh for the density of states): 20 s on 16 vCPUs (AMD EPYC)."]}}